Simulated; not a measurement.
{"formula": "MnRhVO6", "space_group": "P-31c", "property": "relaxed structure and formation energy", "method": {"name": "r²SCAN+U (U = 1.7 eV on Mn and 1 eV on V)", "program": "dft", "known_error": "On oxides and halides with a U in our tests, it missed measured formation enthalpies by 0.03 eV per atom and volumes by 1% on average. Its competing phases and elements may have used any of our builds. Put on one zero, their energies agreed within 0.13 meV per atom in nine of ten, but about one magnetic run in fifty ended in another state."}, "notes": ["A learned potential took the relaxation's first steps, and DFT finished it. No distortion of lower symmetry was looked for, except any that an order of spins or orbitals brings, so the crystal may be unstable against one.", "The hull is built from a list of measured and predicted phases of these elements, in the same method. Most of those were relaxed by a learned potential and then loosely by DFT, which in a few left the potential's cell as it was.", "The energies of the metals with a U, and of O₂, F₂ and Cl₂, each have a shift that is fitted to measured formation enthalpies.", "The formation energy is relative to Mn's fitted energy, fcc Rh, V's fitted energy and O₂'s fitted energy.", "Our list of phases has no other structure of this formula, so none was compared.", "Its gap is called direct or indirect in the zone of the magnetic cell, which is twice as large as the crystal's primitive cell and folds its bands.", "In our tests on oxides, the gap in r²SCAN with a U missed measured ones by 0.5 eV on average, and was about as often too wide as too narrow.", "r²SCAN+U can choose the wrong magnetic order, or give one to a crystal that really has none."], "structure": {"cell": {"a": 4.768, "c": 8.678}, "sites": [["Mn", "2b", 0, 0, 0], ["Rh", "2c", "1/3", "2/3", 0.25], ["V", "2d", "2/3", "1/3", 0.25], ["O", "12i", 0.0207, 0.3384, 0.6242]], "relaxed_in": "r²SCAN+U (U = 1.7 eV on Mn and 1 eV on V)", "before_relaxation": {"source": "a calculated one from the Alexandria database", "space_group": "P-31c", "cell": {"a": 4.982, "c": 9.005}, "sites": [["Mn", "2b", 0, 0, 0], ["Rh", "2c", "1/3", "2/3", 0.25], ["V", "2d", "2/3", "1/3", 0.25], ["O", "12i", 0.0144, 0.3535, 0.6312]]}}, "values": {"formation_energy_eV_per_atom": -1.738, "energy_above_hull_meV_per_atom": 86, "band_gap_eV": 0.81, "gap_is_direct": false, "least_direct_gap_eV": 0.91, "density_g_per_cm3": 5.92, "volume_Å3_per_atom": 9.49, "magnetic_order": "antiferromagnetic", "kind_of_order_is_decided_in_this_method": true, "net_moment_μB_per_formula_unit": 0.0, "dimensions_of_bonding": 3, "is_polar": false, "nearest_neighbours_Å": {"V–O": 1.88, "Mn–O": 1.9, "Rh–O": 2.0}, "neighbours": {"Mn": "6 O at 1.90 Å [MnO₆ octahedron]", "Rh": "6 O at 2.00 Å [RhO₆ octahedron, angles 86 to 93°]", "V": "6 O at 1.88 Å [VO₆ octahedron]", "O": "1 V at 1.88 Å, 1 Mn at 1.90 Å and 1 Rh at 2.00 Å"}, "shortest_distances_of_other_pairs_Å": {"Rh–V": 2.75, "Mn–Rh": 3.5, "Mn–V": 3.5}, "lowest_mixture_of_other_formulas": [{"formula": "MnV2O6", "space_group": "C2/m", "share_of_atoms": 0.5, "formation_energy_eV_per_atom": -2.333, "structure_is_from": "the Materials Project"}, {"formula": "RhO2", "space_group": "P4_2/mnm", "share_of_atoms": 0.333, "formation_energy_eV_per_atom": -1.055, "structure_is_from": "the Materials Project"}, {"formula": "MnO2", "space_group": "P4_2/mnm", "share_of_atoms": 0.167, "formation_energy_eV_per_atom": -1.836, "structure_is_from": "the Materials Project"}], "energy_above_that_mixture_meV_per_atom": 86}, "notes_on_the_results": {"notes": ["Through its 6 O, Mn shares corners with 6 Rh and 6 V. Through its 6 O, Rh shares edges with 3 V, and corners with 6 Mn. Through its 6 O, V shares edges with 3 Rh, and corners with 6 Mn.", "Occupations of the d shells' natural orbitals, out of 1 for each spin, with U = 1.7 eV on Mn and 1 eV on V: Mn, majority 0.99 × 3, 0.49 × 2 and minority 0.30 × 2, 0.15, 0.12 × 2; V, 0.36 × 2, 0.31, 0.29, 0.28 in both spins."]}, "run_times": {"relaxation_and_ground_state": ["The learned potential PET-OMat, first guess at the structure, which DFT may not use (18 atoms): 8 s on 4 vCPUs (Intel Xeon).", "r²SCAN+U single point (18 atoms, 75 k-points, spin-polarised): 43 s on 4 vCPUs (Intel Xeon).", "r²SCAN+U search for the lowest filling of the orbitals (18 atoms, 18 k-points, spin-polarised, light settings): 12 s on 4 vCPUs (AMD EPYC).", "r²SCAN+U single point, 8 runs (18 atoms): from 7 s (144 k-points, light settings) to 55 s (75 k-points, spin-polarised) on 4 vCPUs, summing to 3.5 min.", "r²SCAN+U single point, 9 runs (spin-polarised): from 7 s (18 atoms, 320 k-points) to 45 s (72 atoms, 48 k-points, light settings) on 16 vCPUs, summing to 2.7 min.", "r²SCAN+U relaxation, 2 runs (spin-polarised): 27 s (36 atoms, 54 k-points, 4 steps) and 29 s (18 atoms, 320 k-points, 9 steps) on 16 vCPUs (AMD EPYC).", "r²SCAN+U single point with band energies, 3 runs (36 atoms, 160 k-points, spin-polarised): from 29 s (bands at 15 k-points) to 70 s (bands at 145 k-points) on 16 vCPUs (AMD EPYC), summing to 2.2 min.", "Together these used 1.9 vCPU-hours."]}}